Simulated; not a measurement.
{"formula": "PoO(OH)2", "space_group": "P2_12_12_1", "property": "orbital make-up of the electronic states", "method": {"name": "r²SCAN+rVV10, with Löwdin's projections of the states", "program": "our DFT code", "known_error": "In our tests on 61 crystals, our DFT code and VASP agreed within 0.05 eV on a centre and 1 point on a share nine times in ten, but another choice of orbitals often changes a share by 10 to 60% of itself, and typically moves a centre by 0.1 eV, or by 0.3 for an early metal's d and 0.7 for a metal's p."}, "notes": ["Our DFT code projects the states on free atoms' orbitals, made orthogonal by Löwdin's method, and our own script averages over energy, so counts and shares are approximate.", "A shell's centre is the mean energy of the middle 80% of its filled states, over all its element's atoms, and its marks are the means around their 10% and 90% points. Its count includes its share of the bonds, so a formally empty shell has one too.", "What a shell has below the lowest energy that is counted, as in the 2s bands of N, O and F, is left out, so its count can be short.", "Energies are from the valence-band top, and states are counted down to −12 eV. A shell may have gaps between its marks, so its centre is a mean and needn't be a level. Weight in a distant band can pull a mark far out, and the centre too.", "The shares of the highest filled and the lowest empty state are means over any states that are degenerate with them. Those within 0.3 eV can differ, since a flatter band nearby can outweigh that state.", "The rest of the states lies in shells that aren't named, such as most elements' outer s, or in no orbital, as between the atoms.", "These states are calculated without spin–orbit coupling, which would split Po 6p.", "The remaining notes are on the crystal's structure and ground state.", "Nearly all the compounds of Po from which the hull is built are copies of like elements' compounds, so a missing competing phase is likelier than usual.", "Without spin–orbit coupling, the gap in r²SCAN+rVV10 of a compound of Pb, Bi or Po can be far wider than the real one, as it is in PbTe and Bi₂Te₃.", "With spin–orbit coupling a gap in r²SCAN+rVV10 is usually too narrow, so it needn't be nearer the real one than the gap without."], "values": {"filled_shells": {"Po 6p": {"electrons_per_atom": 1.7, "centre_eV": -4.39, "lower_mark_eV": -6.4, "upper_mark_eV": -1.7}, "O 2p": {"electrons_per_atom": 5.0, "centre_eV": -2.7, "lower_mark_eV": -6.2, "upper_mark_eV": -0.6}, "H 1s": {"electrons_per_atom": 0.3, "centre_eV": -5.86, "lower_mark_eV": -7.0, "upper_mark_eV": -3.6}}, "shares_within_0.3_eV_of_the_valence_band_top_percent": {"O 2p": 79, "Po 6p": 7, "the rest": 13}, "shares_within_0.3_eV_of_the_conduction_band_bottom_percent": {"Po 6p": 67, "O 2p": 12, "H 1s": 2, "the rest": 18}, "shares_of_the_highest_filled_state_percent": {"O 2p": 75, "Po 6p": 10, "the rest": 15}, "shares_of_the_lowest_empty_state_percent": {"Po 6p": 68, "O 2p": 10, "H 1s": 2, "the rest": 19}}, "structure": {"cell": {"a": 4.707, "b": 6.163, "c": 8.73}, "sites": [["Po", "4a", 0.1638, 0.0036, 0.0369], ["O", "4a", 0.0512, 0.6734, 0.8992], ["O", "4a", 0.1059, 0.99, 0.3315], ["O", "4a", 0.13, 0.7121, 0.5998], ["H", "4a", 0.0644, 0.6951, 0.7862], ["H", "4a", 0.0849, 0.4276, 0.144]], "relaxed_in": "r²SCAN+rVV10", "starting_structure": "a guess, made by putting other elements into another crystal's structure, with its cell estimated from like compounds, by learned potentials and a fit to DFT's volumes"}, "ground_state": {"method": "r²SCAN+rVV10", "program": "our DFT code", "energy_above_hull_meV_per_atom": 16, "magnetic_order": "none"}, "run_times": {"this_property": ["Our DFT code, r²SCAN+rVV10 single point with density of states (24 atoms, 72 k-points, 756-point k-mesh for the density of states): 68 s on 16 vCPUs (Intel Xeon)."]}}